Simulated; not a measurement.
{"formula": "Li3Ba2GaBi4", "space_group": "P-4m2", "property": "relaxed structure and formation energy", "method": {"name": "r²SCAN+rVV10", "program": "our DFT code"}, "notes": ["A learned potential took the relaxation's first steps, and DFT finished it. No distortion of lower symmetry was looked for, except any that an order of spins or orbitals brings, so the crystal may be unstable against one.", "The values with spin–orbit coupling rest on a further run, with no atom moved. All the others leave it out. In our tests on six compounds, our DFT code and VASP differed by 0.01 eV per atom on average in the coupling's effect on the formation energy.", "The hull is built from a list of measured and predicted phases of these elements, in the same method. Most of those were relaxed by a learned potential and then loosely by DFT, which in a few left the potential's cell as it was.", "Without spin–orbit coupling, which lowers free atoms of Tl, Pb, Bi and Po, the cohesive energy is too high.", "The states at the Fermi level are averaged over about 0.1 eV.", "A label such as Li1 counts that element's sites, in the structure's order.", "The formation energy is relative to bcc Li, bcc Ba, α-Ga and rhombohedral Bi.", "Our list of phases has no other structure of this formula, so none was compared."], "values": {"formation_energy_eV_per_atom": -0.759, "energy_above_hull_meV_per_atom": 3, "cohesive_energy_eV_per_atom": 3.01, "band_gap_eV": 0.0, "states_at_fermi_level_per_eV_per_atom": 0.17, "unenhanced_sommerfeld_coefficient_mJ_per_K2_per_mol_of_atoms": 0.41, "density_g_per_cm3": 7.07, "volume_Å3_per_atom": 28.2, "magnetic_order": "none", "formation_energy_with_spin_orbit_eV_per_atom": -0.746, "band_gap_with_spin_orbit_eV": 0.0, "states_at_fermi_level_with_spin_orbit_per_eV_per_atom": 0.22, "dimensions_of_bonding": 3, "is_polar": false, "nearest_neighbours_Å": {"Li–Bi": 2.77, "Ga–Bi": 2.88, "Li–Ba": 3.75}, "neighbours": {"Li1": "4 Bi at 2.88 Å, 4 Ga at 3.52 Å and 4 Ba at 3.75 Å", "Li2": "5 Bi (1 at 2.77 and 4 at 2.89 Å) and 4 Ba at 3.80 Å", "Ba": "6 Li (2 at 3.75 and 4 at 3.80 Å), 2 Ga at 3.75 Å and 8 Bi (4 at 3.77 and 4 at 3.80 Å) [1 more Bi at 4.26 Å]", "Ga": "4 Bi at 2.88 Å, 4 Li at 3.52 Å and 4 Ba at 3.75 Å", "Bi1 and Bi2": "4 Li at 2.89 Å, 4 Bi at 3.52 Å and 4 Ba at 3.80 Å [distorted cuboctahedron]", "Bi3": "3 Li (1 at 2.77 and 2 at 2.88 Å), 2 Ga at 2.88 Å and 4 Ba at 3.77 Å [1 more Ba at 4.26 Å]"}, "lowest_mixture_of_other_formulas": [{"formula": "Li2BaBi2", "space_group": "P4/nmm", "share_of_atoms": 0.75, "formation_energy_eV_per_atom": -0.837, "structure_is_from": "OQMD"}, {"formula": "BaGa2Bi2", "space_group": "Pnma", "share_of_atoms": 0.25, "formation_energy_eV_per_atom": -0.536, "structure_is_by_analogy": true}], "energy_above_that_mixture_meV_per_atom": 3}, "structure": {"cell": {"a": 4.98, "c": 11.37}, "sites": [["Li", "1a", 0, 0, 0], ["Li", "2g", 0, 0.5, 0.3718], ["Ba", "2g", 0, 0.5, 0.753], ["Ga", "1b", 0.5, 0.5, 0], ["Bi", "1c", 0.5, 0.5, 0.5], ["Bi", "1d", 0, 0, 0.5], ["Bi", "2g", 0, 0.5, 0.1281]], "relaxed_in": "r²SCAN+rVV10", "before_relaxation": {"source": "a calculated one from the Alexandria database", "space_group": "P-4m2", "cell": {"a": 5.03, "c": 11.614}, "sites": [["Li", "1a", 0, 0, 0], ["Li", "2g", 0, 0.5, 0.3742], ["Ba", "2g", 0, 0.5, 0.7469], ["Ga", "1b", 0.5, 0.5, 0], ["Bi", "1c", 0.5, 0.5, 0.5], ["Bi", "1d", 0, 0, 0.5], ["Bi", "2g", 0, 0.5, 0.1309]]}}, "notes_on_the_results": {"notes": ["No moments survive from a start with parallel spins."], "on_the_method": {"known_error": "On compounds with a large volume per atom in our tests, it missed measured formation enthalpies by 0.06 eV per atom and volumes by 1.7% on average. Its competing phases and elements may have used any of our builds. Put on one zero, their energies agreed within 0.13 meV per atom in nine of ten, but about one magnetic run in fifty ended in another state."}}, "run_times": {"relaxation_and_ground_state": ["The learned potential PET-MAD, first guess at the structure, which DFT may not use (10 atoms): 10 s on 4 vCPUs (AMD EPYC).", "Our DFT code, r²SCAN+rVV10 single point, 4 runs (10 atoms): from 11 s (147 k-points, light settings) to 24 s (294 k-points) on 4 vCPUs (Intel Xeon), summing to 74 s.", "Our DFT code, r²SCAN+rVV10 relaxation (10 atoms, 128 k-points, 5 steps): 16 s on 16 vCPUs (Intel Xeon).", "Our DFT code, r²SCAN+rVV10 single point with band energies (10 atoms, 192 k-points, bands at 102 k-points): 13 s on 16 vCPUs (Intel Xeon).", "Our DFT code, r²SCAN+rVV10 single point with density of states (10 atoms, 64 k-points, 512-point k-mesh for the density of states): 15 s on 16 vCPUs (Intel Xeon).", "Our DFT code, r²SCAN+rVV10+SOC single point with density of states (10 atoms, 64 k-points, 512-point k-mesh for the density of states): 34 s on 16 vCPUs (Intel Xeon).", "Together these used 26 vCPU-minutes."]}}